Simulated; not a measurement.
{"material": "amorphous SiO₂/largely crystalline HfO₂ with an oxide layer of 75% Ba and 25% W", "family": "dipole layers between amorphous silica and largely crystalline hafnia", "design": {"dopant": "W", "codopant": "Ba", "share": 75}, "added_cations_1e14_per_cm2": {"Ba": 5.44, "W": 1.81}, "method": "Learned potentials made this structure. NEP89 quenched the two films, and PET-MAD relaxed them, and then, with every mass set to 25 u, melted the middle of the stack at 5000 K, held it at 3200 K for 4.5 ps, cooled it to 1400 K in 9 ps and then to 100 K, and relaxed it. r²SCAN at 500 eV (PAW, Γ point, dipole correction) then relaxed it for up to 12 steps, towards 0.12 eV/Å. Atoms tagged 0 stayed where the potentials put them, and those tagged 2 moved as one body. The undoped stacks' and crystalline oxides' values were calculated beforehand in the DFT code, with the same PAW files. A threshold shift is the vacuum step of a blank, which is the same stack with a layer of HfO₂, less this stack's.", "check_against_measurements": "This method missed its check: for six elements, differences between mean shifts were 0.32 V off, where 0.25 was allowed and predicting no change gives 0.44. That supports a large change's direction, and not its size. The other quantities are unchecked. No measured shift was compared for Ba. No measured shift was compared for W.", "limits": "There is no silicon channel, gate metal or fixed charge, and the layer was put at the interface by hand. The potentials have no explicit long-range electrostatics. PET-MAD's energies favour large dipoles more than r²SCAN's do, so it probably exaggerates differences between layers. The slab's free faces can set its gap. The melt's height is fixed by an assumed volume for each oxide, which the added thickness mostly repeats.", "note": "This is one small glass. Its step scatters from glass to glass by 0.6 to 1.2 V, depending on the layer, so only the mean of many is a prediction. A state's shares are as the DFT code divides it among the atoms, and another division would give other shares.", "zero_of_the_shifts": "The blank only adds HfO₂ to HfO₂, which should shift nothing, yet its vacuum step lies 0.26 ± 0.05 V from that of the stack with no layer, for an unknown cause. So the zero of these shifts is unsure by about that much, and those from the blank were mostly more negative than the measured ones.", "threshold_shift_of_all_cells_V": {"mean": -1.109, "standard_error": 0.077, "cells": 126, "mean_from_the_stack_with_no_layer": -0.844}, "r2SCAN": {"vacuum_step_hafnia_less_silica_eV": -1.183, "slab_gap_eV": 3.777, "highest_filled_state_shares": {"O": 0.93, "Si": 0.0, "Hf": 0.03, "Ba": 0.03, "W": 0.01}, "lowest_empty_state_shares": {"O": 0.37, "Si": 0.0, "Hf": 0.16, "Ba": 0.01, "W": 0.45}, "threshold_shift_V": -0.212, "largest_force_left_eV_per_angstrom": 0.079, "dopants": {"Ba": {"effective_coordination_number": 5.69, "oxygen_bond_angstrom": 2.714, "share_of_its_oxygens_on_Si": 0.42, "share_of_its_oxygens_on_Hf": 0.55}, "W": {"effective_coordination_number": 4.6, "oxygen_bond_angstrom": 1.843, "share_of_its_oxygens_on_Si": 0.1, "share_of_its_oxygens_on_Hf": 0.6}}, "Si_O_Si_bridges": 45, "oxygens_on_one_Si": 7, "O_O_bonds": 0}, "structure_from_the_learned_potentials": {"cell_angstrom": [10.5, 10.5, 30.0], "elements": "O O Si O Si O O O O O Si Si O O O O O O O Si O O Si O O O O O Si O O O O Si O Si O Si O O Si O O O Si O O O Si O Si Si Si Si Si O O O O O O O O O Si Si Si Si O Si O Si O O O Hf O O O O O O O Hf Hf O O O O O Hf Hf O O O O O O Hf Hf O O Hf O Hf O O Hf Hf O Hf Hf O O Hf O Hf O O Hf O O O O O O Hf O Hf O O Hf O O O Hf O Hf Hf O O Hf Hf O O Ba O Ba Ba O Ba O O Ba O O Ba O O W O W O O", "tags": "11101100100001111100010011001010101110101001101101000000001100000111111121221212111222211121221111211111122112211222122221212222112211121122211211111111111111111111", "positions_angstrom": [[2.402, 3.499, 12.132], [10.194, 4.66, 9.477], [2.253, 0.469, 9.482], [2.556, 7.418, 8.707], [1.582, 2.096, 11.982], [2.373, 0.988, 12.859], [2.048, 0.667, 7.88], [3.734, 3.728, 5.947], [1.531, 9.566, 9.853], [0.396, 8.59, 7.663], [4.088, 7.032, 8.357], [5.14, 9.681, 6.828], [4.251, 5.845, 7.269], [5.103, 0.255, 12.143], [6.094, 9.321, 10.204], [8.47, 4.103, 12.655], [0.276, 7.272, 9.92], [0.858, 5.311, 11.68], [7.866, 5.01, 7.558], [4.957, 4.532, 6.631], [5.914, 10.472, 8.029], [8.244, 10.494, 9.311], [1.022, 4.642, 8.52], [4.654, 8.32, 7.567], [6.257, 1.502, 10.209], [0.886, 7.642, 13.502], [7.579, 8.41, 7.858], [7.849, 2.363, 8.297], [8.917, 2.508, 12.416], [9.134, 9.117, 5.786], [9.14, 4.75, 18.61], [1.551, 3.405, 7.608], [6.808, 4.413, 9.879], [1.189, 8.236, 9.011], [2.969, 6.488, 11.83], [10.308, 5.878, 10.594], [2.777, 6.388, 14.388], [7.139, 3.821, 8.377], [4.282, 4.52, 11.023], [9.204, 5.132, 5.415], [2.591, 4.939, 11.216], [6.347, 9.361, 5.752], [3.873, 10.435, 6.155], [2.242, 4.905, 9.58], [2.414, 7.36, 13.088], [7.524, 7.031, 5.671], [6.386, 5.839, 11.897], [1.559, 1.616, 10.417], [2.306, 0.413, 6.297], [3.835, 0.38, 9.799], [7.704, 5.474, 6.009], [7.001, 9.549, 8.853], [0.225, 5.644, 5.802], [2.143, 3.384, 6.067], [7.676, 8.526, 6.233], [5.615, 3.677, 7.848], [6.231, 4.824, 5.602], [2.024, 1.841, 5.563], [5.067, 6.577, 9.602], [8.726, 2.131, 10.845], [0.423, 7.21, 5.346], [0.58, 5.734, 7.396], [1.295, 9.807, 5.631], [1.266, 4.502, 5.238], [0.193, 8.676, 6.071], [5.586, 5.313, 10.532], [7.944, 5.637, 12.409], [7.802, 1.51, 9.698], [8.872, 6.233, 11.229], [2.846, 10.279, 13.89], [4.186, 0.17, 14.681], [5.249, 0.262, 10.582], [9.196, 6.795, 22.928], [3.822, 2.13, 17.411], [7.447, 9.547, 24.701], [5.699, 8.258, 24.322], [5.362, 2.531, 20.055], [2.201, 4.275, 22.738], [3.923, 0.2, 21.081], [3.95, 1.865, 24.76], [1.601, 10.011, 14.875], [2.197, 0.223, 18.999], [6.306, 4.732, 18.621], [9.203, 3.016, 24.326], [0.448, 0.431, 23.227], [5.704, 4.266, 22.741], [0.452, 1.865, 24.755], [4.232, 6.186, 17.389], [2.056, 5.159, 18.758], [2.258, 8.006, 16.994], [9.197, 8.259, 24.32], [7.302, 1.484, 19.474], [3.944, 9.549, 24.696], [7.448, 7.107, 24.748], [5.692, 0.156, 18.887], [2.549, 2.743, 19.646], [6.853, 8.085, 19.816], [7.517, 5.562, 21.118], [7.448, 5.676, 23.221], [4.006, 1.344, 19.217], [9.162, 0.785, 18.936], [3.941, 5.198, 20.958], [5.708, 9.336, 20.551], [8.1, 1.666, 13.48], [2.238, 9.498, 20.612], [3.946, 7.109, 24.747], [3.948, 4.304, 24.693], [2.022, 4.384, 20.652], [0.497, 1.435, 19.372], [0.444, 9.55, 24.692], [3.947, 5.678, 23.221], [0.868, 8.226, 15.544], [5.28, 4.457, 15.248], [7.452, 1.863, 24.762], [3.949, 0.431, 23.234], [0.45, 4.306, 24.689], [2.736, 7.102, 18.63], [5.702, 9.517, 22.743], [2.199, 6.797, 22.924], [5.703, 3.013, 24.328], [2.201, 1.545, 22.939], [7.457, 6.196, 16.822], [5.698, 6.791, 22.931], [0.577, 0.154, 21.039], [2.196, 9.521, 22.738], [9.201, 4.27, 22.738], [2.201, 3.017, 24.324], [5.702, 1.542, 22.946], [2.353, 3.422, 17.535], [0.232, 3.069, 20.506], [9.199, 1.546, 22.942], [7.45, 0.428, 23.235], [0.397, 5.569, 21.109], [7.143, 8.995, 15.303], [10.21, 6.592, 15.766], [2.197, 8.261, 24.317], [3.909, 8.387, 19.732], [5.87, 4.417, 20.503], [0.448, 5.68, 23.216], [7.453, 4.303, 24.696], [9.192, 9.52, 22.741], [9.193, 4.423, 20.651], [8.349, 7.452, 15.558], [0.449, 7.11, 24.744], [7.74, 3.054, 20.592], [9.202, 8.468, 20.344], [8.078, 6.558, 13.73], [5.977, 8.513, 12.974], [0.419, 4.781, 14.283], [1.317, 7.939, 19.796], [9.043, 1.034, 15.916], [0.072, 2.377, 12.614], [0.73, 2.338, 17.514], [5.354, 2.262, 13.638], [2.613, 4.476, 15.904], [8.642, 3.955, 15.922], [5.013, 9.233, 16.646], [9.676, 9.035, 16.1], [5.056, 7.168, 15.011], [7.816, 4.451, 17.427], [7.264, 0.169, 21.054], [4.158, 5.748, 15.628], [3.186, 8.815, 13.087], [7.392, 2.582, 17.695]]}, "structure_after_r2SCAN": {"cell_angstrom": [10.5, 10.5, 30.0], "elements": "O O Si O Si O O O O O Si Si O O O O O O O Si O O Si O O O O O Si O O O O Si O Si O Si O O Si O O O Si O O O Si O Si Si Si Si Si O O O O O O O O O Si Si Si Si O Si O Si O O O Hf O O O O O O O Hf Hf O O O O O Hf Hf O O O O O O Hf Hf O O Hf O Hf O O Hf Hf O Hf Hf O O Hf O Hf O O Hf O O O O O O Hf O Hf O O Hf O O O Hf O Hf Hf O O Hf Hf O O Ba O Ba Ba O Ba O O Ba O O Ba O O W O W O O", "tags": "11101100100001111100010011001010101110101001101101000000001100000111111121221212111222211121221111211111122112211222122221212222112211121122211211111111111111111111", "positions_angstrom": [[2.389, 3.448, 12.133], [10.189, 4.649, 9.466], [2.253, 0.46, 9.476], [2.556, 7.418, 8.707], [1.559, 2.052, 11.981], [2.302, 0.919, 12.866], [2.048, 0.667, 7.88], [3.734, 3.728, 5.947], [1.528, 9.562, 9.856], [0.396, 8.59, 7.663], [4.088, 7.032, 8.357], [5.14, 9.681, 6.828], [4.251, 5.845, 7.269], [5.039, 0.155, 12.112], [6.089, 9.286, 10.183], [8.441, 4.043, 12.629], [0.282, 7.259, 9.924], [0.845, 5.266, 11.672], [7.866, 5.01, 7.558], [4.957, 4.532, 6.631], [5.914, 10.472, 8.029], [8.246, 10.486, 9.306], [1.022, 4.642, 8.52], [4.654, 8.32, 7.567], [6.265, 1.457, 10.241], [0.784, 7.584, 13.461], [7.579, 8.41, 7.858], [7.849, 2.363, 8.297], [8.898, 2.454, 12.386], [9.134, 9.117, 5.786], [9.087, 4.512, 18.561], [1.551, 3.405, 7.608], [6.796, 4.399, 9.877], [1.189, 8.236, 9.011], [2.949, 6.422, 11.866], [10.304, 5.861, 10.589], [2.615, 6.304, 14.421], [7.139, 3.821, 8.377], [4.268, 4.482, 11.017], [9.204, 5.132, 5.415], [2.573, 4.893, 11.221], [6.347, 9.361, 5.752], [3.873, 10.435, 6.155], [2.24, 4.892, 9.581], [2.322, 7.283, 13.097], [7.524, 7.031, 5.671], [6.372, 5.805, 11.883], [1.56, 1.603, 10.41], [2.306, 0.413, 6.297], [3.839, 0.364, 9.761], [7.704, 5.474, 6.009], [7.001, 9.549, 8.853], [0.225, 5.644, 5.802], [2.143, 3.384, 6.067], [7.676, 8.526, 6.233], [5.615, 3.677, 7.848], [6.231, 4.824, 5.602], [2.024, 1.841, 5.563], [5.052, 6.562, 9.608], [8.744, 2.127, 10.808], [0.423, 7.21, 5.346], [0.58, 5.734, 7.396], [1.295, 9.807, 5.631], [1.266, 4.502, 5.238], [0.193, 8.676, 6.071], [5.563, 5.286, 10.523], [7.926, 5.58, 12.388], [7.798, 1.499, 9.688], [8.866, 6.197, 11.231], [2.778, 10.204, 13.893], [4.138, 0.097, 14.643], [5.237, 0.213, 10.561], [9.158, 6.446, 22.867], [3.798, 1.843, 17.357], [7.409, 9.199, 24.641], [5.661, 7.91, 24.261], [5.333, 2.232, 19.989], [2.163, 3.926, 22.678], [3.887, -0.106, 21.022], [3.912, 1.516, 24.7], [1.556, 9.917, 14.907], [2.162, -0.076, 18.936], [6.223, 4.458, 18.555], [9.165, 2.668, 24.266], [0.41, 0.082, 23.167], [5.666, 3.918, 22.681], [0.414, 1.516, 24.694], [4.172, 6.003, 17.303], [2.047, 4.874, 18.698], [2.157, 7.824, 16.99], [9.159, 7.911, 24.26], [7.272, 1.188, 19.4], [3.906, 9.2, 24.635], [7.41, 6.759, 24.688], [5.666, -0.138, 18.82], [2.509, 2.444, 19.573], [6.803, 7.747, 19.816], [7.479, 5.235, 21.064], [7.41, 5.327, 23.161], [3.973, 1.057, 19.16], [9.136, 0.495, 18.856], [3.906, 4.882, 20.913], [5.67, 9.031, 20.49], [8.073, 1.579, 13.414], [2.203, 9.204, 20.554], [3.908, 6.761, 24.687], [3.91, 3.956, 24.633], [1.983, 4.083, 20.583], [0.471, 1.138, 19.295], [0.406, 9.202, 24.632], [3.909, 5.329, 23.161], [0.793, 8.107, 15.518], [5.199, 4.309, 15.128], [7.414, 1.514, 24.702], [3.911, 0.082, 23.173], [0.412, 3.957, 24.629], [2.666, 6.841, 18.568], [5.664, 9.169, 22.683], [2.161, 6.449, 22.863], [5.665, 2.664, 24.268], [2.163, 1.196, 22.879], [7.418, 5.983, 16.806], [5.66, 6.443, 22.871], [0.541, -0.148, 20.972], [2.158, 9.172, 22.677], [9.163, 3.921, 22.678], [2.163, 2.668, 24.263], [5.664, 1.193, 22.886], [2.34, 3.149, 17.462], [0.193, 2.762, 20.426], [9.161, 1.197, 22.882], [7.412, 0.08, 23.174], [0.36, 5.245, 21.054], [7.039, 8.829, 15.311], [10.146, 6.46, 15.765], [2.159, 7.913, 24.257], [3.865, 8.104, 19.651], [5.832, 4.115, 20.444], [0.41, 5.331, 23.156], [7.415, 3.955, 24.636], [9.154, 9.172, 22.681], [9.154, 4.111, 20.592], [8.276, 7.308, 15.572], [0.411, 6.761, 24.683], [7.704, 2.74, 20.532], [9.162, 8.223, 20.242], [8.046, 6.464, 13.729], [5.924, 8.43, 12.958], [0.353, 4.659, 14.29], [1.272, 7.631, 19.78], [9.034, 0.905, 15.872], [0.049, 2.334, 12.606], [0.71, 2.083, 17.448], [5.331, 2.171, 13.559], [2.561, 4.248, 15.84], [8.566, 3.739, 15.872], [4.855, 9.065, 16.571], [9.598, 8.898, 16.08], [4.955, 6.992, 14.912], [7.75, 4.226, 17.388], [7.235, -0.149, 20.979], [4.068, 5.58, 15.549], [3.103, 8.736, 13.103], [7.37, 2.329, 17.655]]}, "run_times": ["melt and quench of 2 cells with the learned potential PET-MAD, 64 runs (164 atoms): 1,806 to 5,911 s each on 4 vCPUs (AMD EPYC, Intel Xeon).", "r²SCAN relaxation, 127 runs (164 atoms): 127 to 850 s each on 16 vCPUs (AMD EPYC, Intel Xeon).", "HSE06 single point, 4 runs (164 atoms): 457 to 719 s each on 16 vCPUs (AMD EPYC)."]}